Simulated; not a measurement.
{"formula": "Cs2Yb2AsP", "space_group": "P4mm", "property": "relaxed structure and formation energy", "method": {"name": "r²SCAN+rVV10", "program": "our DFT code", "known_error": "On compounds with a large volume per atom in our tests, it missed measured formation enthalpies by 0.06 eV per atom and volumes by 1.7% on average. Its competing phases and elements may have used any of our builds. Put on one zero, their energies agreed within 0.13 meV per atom in nine of ten, but about one magnetic run in fifty ended in another state."}, "notes": ["A learned potential took the relaxation's first steps, and DFT finished it. No distortion of lower symmetry was looked for, except any that an order of spins or orbitals brings, so the crystal may be unstable against one.", "The values with spin–orbit coupling rest on a further run, with no atom moved. All the others leave it out. In our tests on six compounds, our DFT code and VASP differed by 0.01 eV per atom on average in the coupling's effect on the formation energy.", "The hull is built from a list of measured and predicted phases of these elements, in the same method. Most of those were relaxed by a learned potential and then loosely by DFT, which in a few left the potential's cell as it was.", "A label such as Cs1 counts that element's sites, in the structure's order.", "The formation energy is relative to bcc Cs, fcc Yb, grey As and black P (measured enthalpies usually start from red P or else from white P, which lies higher).", "Our list of phases has no other structure of this formula, so none was compared.", "r²SCAN binds trivalent Yb too weakly, by about 0.6 eV for each Yb atom beyond its usual error, and divalent YbCl₂ by 0.4, in our tests against measurement."], "caution": "Some of these results are doubtful; see the notes after them.", "values": {"formation_energy_eV_per_atom": -1.018, "energy_above_hull_meV_per_atom": 42, "cohesive_energy_eV_per_atom": 3.13, "band_gap_eV": 0.0, "states_at_fermi_level_per_eV_per_atom": null, "unenhanced_sommerfeld_coefficient_mJ_per_K2_per_mol_of_atoms": null, "density_g_per_cm3": 5.79, "volume_Å3_per_atom": 34.32, "magnetic_order": "none", "formation_energy_with_spin_orbit_eV_per_atom": -1.002, "band_gap_with_spin_orbit_eV": 0.0, "states_at_fermi_level_with_spin_orbit_per_eV_per_atom": null, "dimensions_of_bonding": 3, "is_polar": true, "nearest_neighbours_Å": {"Yb–P": 2.84, "Yb–As": 2.92, "Cs–As": 3.66, "Cs–P": 3.7}, "neighbours": {"Cs1": "1 As at 3.66 Å, 4 P at 3.93 Å and 4 Yb at 3.93 Å [1 more As at 4.51 Å]", "Cs2": "1 P at 3.70 Å and 4 As at 3.91 Å [CsPAs₄ square pyramid]", "Yb": "2 P at 2.84 Å, 2 As at 2.92 Å and 4 Yb at 3.55 Å [YbP₂As₂ tetrahedron, angles 104 to 124°]", "As": "4 Yb at 2.92 Å and 5 Cs (1 at 3.66 and 4 at 3.91 Å)", "P": "4 Yb at 2.84 Å and 5 Cs (1 at 3.70 and 4 at 3.93 Å)"}, "lowest_mixture_of_other_formulas": [{"formula": "Yb4P3", "space_group": "I-43d", "share_of_atoms": 0.389, "formation_energy_eV_per_atom": -1.558, "structure_is_by_analogy": true}, {"formula": "Cs3As", "space_group": "P6_3cm", "share_of_atoms": 0.333, "formation_energy_eV_per_atom": -0.464, "structure_is_from": "the Materials Project"}, {"formula": "Yb4As3", "space_group": "I-43d", "share_of_atoms": 0.194, "formation_energy_eV_per_atom": -1.538, "structure_is_from": "the Materials Project"}, {"formula": "Cs", "share_of_atoms": 0.083}], "energy_above_that_mixture_meV_per_atom": 42}, "structure": {"cell": {"a": 5.021, "c": 8.169}, "sites": [["Cs", "1a", 0, 0, 0], ["Cs", "1b", 0.5, 0.5, 0.2469], ["Yb", "2c", 0.5, 0, 0.6299], ["As", "1a", 0, 0, 0.4479], ["P", "1b", 0.5, 0.5, 0.7938]], "relaxed_in": "r²SCAN+rVV10", "before_relaxation": {"source": "a calculated one from the Open Quantum Materials Database", "space_group": "P4mm", "cell": {"a": 5.122, "c": 8.215}, "sites": [["Cs", "1a", 0, 0, 0], ["Cs", "1b", 0.5, 0.5, 0.266], ["Yb", "2c", 0.5, 0, 0.6382], ["As", "1a", 0, 0, 0.4546], ["P", "1b", 0.5, 0.5, 0.8054]]}}, "notes_on_the_results": {"notes": ["Through its 2 As and 2 P, Yb shares edges with 4 Yb, and corners with 4 Yb (Yb–As/P–Yb 119 to 124°). That count leaves out Cs.", "No lower state came from starting with parallel spins.", "It has no gap, as the valence and conduction bands overlap, by at least 0.03 eV. r²SCAN puts ytterbium's filled 4f states too high, which often closes a gap. In that functional the crystal's electrons nearly fill whole bands, so the real one may well be a semiconductor.", "No value is given for the states at the Fermi level or the Sommerfeld coefficient, since the states vary too steeply with energy there for an average to describe them."]}, "run_times": {"relaxation_and_ground_state": ["The learned potential PET-MAD, first guess at the structure, which DFT may not use (6 atoms): 10 s on 4 vCPUs (AMD EPYC).", "Our DFT code, r²SCAN+rVV10 single point, 4 runs (6 atoms): from 14 s (150 k-points, light settings) to 36 s (400 k-points) on 4 vCPUs (Intel Xeon), summing to 96 s.", "Our DFT code, r²SCAN+rVV10 relaxation (6 atoms, 150 k-points, 7 steps): 47 s on 4 vCPUs (Intel Xeon).", "Our DFT code, r²SCAN+rVV10 single point (6 atoms, 150 k-points, spin-polarised, light settings): 55 s on 4 vCPUs (Intel Xeon).", "Our DFT code, r²SCAN+rVV10 single point with band energies (6 atoms, 216 k-points, bands at 123 k-points): 17 s on 16 vCPUs (Intel Xeon).", "Our DFT code, r²SCAN+rVV10 single point with density of states (6 atoms, 108 k-points, 864-point k-mesh for the density of states): 36 s on 4 vCPUs (Intel Xeon).", "Our DFT code, r²SCAN+rVV10+SOC single point with density of states (6 atoms, 108 k-points, 864-point k-mesh for the density of states): 30 s on 16 vCPUs (Intel Xeon).", "Together these used 29 vCPU-minutes."]}}